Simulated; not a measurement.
{"formula": "Rh3Zn", "space_group": "C2/m", "property": "electric field gradients and quadrupole couplings", "method": {"name": "r²SCAN", "program": "dft", "known_error": "In our tests on 74 crystals, 83 quadrupole couplings of various elements lay typically 10% from the measured ones, and within 25% four times in five, though small ones can be far off."}, "notes": ["The gradients are for atoms at rest. Vzz is the tensor's principal value of largest size. A coupling is the size of eQVzz/h, for the isotope's tabulated quadrupole moment Q (Stone, IAEA, INDC(NDS)-0833, 2021). A site's number counts its element's sites in the structure's order."], "caution": "Some of these results are doubtful; see the notes after them.", "structure": {"cell": {"a": 8.862, "b": 2.713, "c": 4.612, "beta": 100.42}, "sites": [["Rh", "2a", 0, 0, 0], ["Rh", "4i", 0.2519, 0, 0.7528], ["Zn", "2d", 0, 0.5, 0.5]], "relaxed_in": "r²SCAN", "starting_structure": "a calculated one from the Alexandria database"}, "values": {"sites": {"Rh1": {"Vzz_1e21_V_per_m2": 8.28, "asymmetry": 0.73}, "Rh2": {"Vzz_1e21_V_per_m2": 2.18, "asymmetry": 0.78}, "Zn": {"Vzz_1e21_V_per_m2": 2.64, "asymmetry": 0.2, "Vzz_axis": "along b (towards a neighbouring Zn)", "isotope": "67Zn", "quadrupole_coupling_size_MHz": 7.78, "highest_NQR_line_MHz": 2.31}}}, "ground_state": {"method": "r²SCAN", "program": "dft", "energy_above_hull_meV_per_atom": 41, "magnetic_order": "none"}, "notes_on_the_results": {"notes": ["At Rh1 and Rh2, a coarser mesh of k-points may change the gradient by up to a quarter, or by 0.04 × 10²¹ V/m² where it is small.", "The remaining notes are on the crystal's structure and ground state.", "Another structure of this formula, one from the Materials Project in space group I4/mmm, lies 26 meV per atom below the crystal."]}, "run_times": {"this_property": ["r²SCAN single point with electric field gradients, 2 runs (4 atoms): 23 s (7,776 k-points) and 47 s (19,000 k-points) on 16 vCPUs (Intel Xeon)."]}}